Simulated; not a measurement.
{"formula": "SrTi8S16", "space_group": "P-3m1", "property": "band gap", "method": {"name": "HSE06, without phonons or spin–orbit coupling", "program": "dft", "known_error": "In our tests HSE06 closed several narrow gaps, of up to 0.3 eV, and an optical one of 0.75 eV. A zero can also be false where the real crystal has a lower symmetry."}, "notes": ["The calculation keeps the crystal's symmetry, so it could miss a gap that needs orbitals or charges to order, or atoms to pair."], "structure": {"cell": {"a": 6.826, "c": 12.973}, "sites": [["Sr", "1a", 0, 0, 0], ["Ti", "2c", 0, 0, 0.2838], ["Ti", "6i", 0.4981, 0.5019, 0.2802], ["S", "2d", "1/3", "2/3", 0.1681], ["S", "2d", "1/3", "2/3", 0.6144], ["S", "6i", 0.1671, 0.8329, 0.3884], ["S", "6i", 0.1673, 0.8327, 0.831]], "relaxed_in": "r²SCAN+rVV10", "starting_structure": "a guess, made by putting other elements into another crystal's structure, and relaxing or resizing it with learned potentials"}, "values": {"band_gap_eV": 0.0}, "ground_state": {"method": "r²SCAN+rVV10", "program": "dft", "energy_above_hull_meV_per_atom": 0, "band_gap_eV": 0.0, "magnetic_order": "none"}, "run_times": {"this_property": ["HSE06 single point with band energies (25 atoms, 36 k-points, bands at 5 k-points): 61 s on 16 vCPUs (AMD EPYC).", "HSE06 single point (25 atoms, 36 k-points): 29 s on 16 vCPUs (AMD EPYC).", "Together these used 24 vCPU-minutes."]}}